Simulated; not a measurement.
{"formula": "La2Br5", "space_group": "P2_1/m", "property": "lattice thermal conductivity", "of": {"temperature_K": 600}, "method": {"name": "the phonons' Boltzmann equation with three-phonon, four-phonon and isotope scattering but none by spins, and wave-like tunnelling between branches, on forces from r²SCAN+rVV10", "program": "The DFT code, phono3py 4.13 and FourPhonon 1.3, with our own scripts for the force constants", "known_error": "In our test of r²SCAN near 300 K on 7 crystals with such strongly damped phonons, it was typically a factor of 1.4 from the measured value, and mostly too low. None of those was a metal or a magnet, or held hydrogen."}, "notes": ["The conductivity is a mean over directions, for the perfect lattice as it is at 0 K, whether or not that survives to this temperature.", "The force constants were fitted to the forces in 50 randomly displaced supercells, with Born charges found by perturbation theory with PBEsol, on the crystal as relaxed in that.", "The forces are those of the antiferromagnetic state that was calculated, at 0 K. Heat that the spins carry is left out, and so is their scattering of phonons. That scattering would lower the lattice's part, above all where the spins are disordered. In our test at 300 K, MnF₂, MnO and MnTe, and NiO and Fe₂O₃ with a U, came out at 0.7 to 1.4 times their measured conductivities, but Cr₂O₃ at 3.4 times.", "The strongest bonds set the cubic forces' share, which says little of a loosely held atom.", "The carriers' medians are weighted by the heat that each mode carries, and that of the free path needn't be the product of the other two. These medians follow whichever modes still carry the heat, so more scattering can raise them.", "The carriers' speed along a direction is only its part that way, and the figures that name no direction are of the mean.", "Branches are counted from the lowest at each wavevector.", "The phonons' mesh has 525 wavevectors, and a listed mode's share of the heat is that of all its equivalent wavevectors together. The modes nearest Γ also stand for the longer waves that the mesh misses, so their shares, and those of the lowest frequencies, depend on the mesh.", "Tunnelling between branches is in the conductivity, and is left out of the shares of the heat and of the medians.", "An element's sites are numbered in the order in which the structure lists them.", "The heat capacity and the diffusivity too are the vibrations' alone.", "Wavevectors q are in the reciprocal axes of the conventional cell.", "The remaining notes are on the crystal's structure and ground state.", "r²SCAN+rVV10 can choose the wrong magnetic order, or give one to a crystal that really has none."], "caution": "Some of these results are doubtful; see the notes after them.", "values": {"conductivity_W_per_m_K": 0.76, "conductivity_by_axis_W_per_m_K": {"a": 0.55, "b": 1.0, "c": 0.71}, "principal_conductivities_W_per_m_K": [0.44, 0.81, 1.0], "isotopically_pure_conductivity_W_per_m_K": 0.76, "conductivity_in_100_nm_grains_W_per_m_K": 0.64, "conductivity_by_axis_within_one_100_nm_grain_W_per_m_K": {"a": 0.47, "b": 0.86, "c": 0.6}, "frequency_below_which_heat_is_carried_in_100_nm_grains_cm-1": {"50%": 34, "90%": 92}, "percent_of_heat_by_the_lowest_three_branches_in_100_nm_grains": 56, "lattice_thermal_diffusivity_mm2_per_s": 0.59, "isochoric_heat_capacity_MJ_per_m3_K": 1.29, "heat_carriers": {"median_free_path_nm": 11, "median_speed_km_per_s": 1.6, "median_lifetime_ps": 6.1, "percent_of_heat_capacity_that_carries_half_the_heat": 0.97}, "heat_carriers_along_the_best_direction": {"median_speed_km_per_s": 1.3, "median_lifetime_ps": 4.7, "percent_of_heat_capacity_that_carries_half_the_heat": 0.81}, "heat_carriers_along_the_worst_direction": {"median_speed_km_per_s": 1.0, "median_lifetime_ps": 7.2, "percent_of_heat_capacity_that_carries_half_the_heat": 0.42}, "frequency_below_which_heat_is_carried_cm-1": {"50%": 29, "90%": 81}, "percent_of_heat_by_frequency_cm-1": {"0 to 20": 30, "20 to 40": 36, "40 to 60": 15, "60 to 80": 10, "80 to 100": 3, "100 to 120": 2, "120 to 140": 3, "over 140": 2}, "percent_of_heat_by_branch": {"1": 18, "2": 21, "3": 24, "4": 6, "5": 6, "6": 3, "7 to 42": 23}, "modes_that_carry_the_most_heat": [{"branch": 3, "at": "q = (0, 1/15, 0)", "equivalent_wavevectors": 2, "frequency_cm-1": 17, "speed_km_per_s": 3.3, "lifetime_ps": 46, "percent_of_heat": 5.2}, {"branch": 3, "at": "q = (0, 1/15, 1/5)", "equivalent_wavevectors": 4, "frequency_cm-1": 24, "speed_km_per_s": 3.3, "lifetime_ps": 16, "percent_of_heat": 3.0}, {"branch": 3, "at": "q = (0, 0, 1/5)", "equivalent_wavevectors": 2, "frequency_cm-1": 15, "speed_km_per_s": 3.3, "lifetime_ps": 28, "percent_of_heat": 3.0}, {"branch": 3, "at": "q = (1/7, 1/15, 0)", "equivalent_wavevectors": 4, "frequency_cm-1": 25, "speed_km_per_s": 3.0, "lifetime_ps": 11, "percent_of_heat": 1.9}, {"branch": 2, "at": "q = (0, 1/15, 0)", "equivalent_wavevectors": 2, "frequency_cm-1": 11, "speed_km_per_s": 2.0, "lifetime_ps": 39, "percent_of_heat": 1.7}, {"branch": 2, "at": "q = (0, 0, 1/5)", "equivalent_wavevectors": 2, "frequency_cm-1": 10, "speed_km_per_s": 1.9, "lifetime_ps": 44, "percent_of_heat": 1.6}, {"branch": 1, "at": "q = (1/7, 0, 0)", "equivalent_wavevectors": 2, "frequency_cm-1": 11, "speed_km_per_s": 1.8, "lifetime_ps": 34, "percent_of_heat": 1.4}, {"branch": 2, "at": "q = (0, 1/15, 1/5)", "equivalent_wavevectors": 4, "frequency_cm-1": 14, "speed_km_per_s": 1.9, "lifetime_ps": 23, "percent_of_heat": 1.4}], "heat_capacity_weighted_anharmonic_linewidth_percent_of_frequency": 4.5, "cubic_forces_at_classical_thermal_displacements_percent_of_harmonic": 28, "four_phonon_percent_of_heat_carrying_phonons_scattering": 13, "tunnelling_percent_of_conductivity": 21}, "structure": {"cell": {"a": 7.822, "b": 4.267, "c": 13.434, "beta": 91.58}, "sites": [["La", "2e", 0.0703, 0.25, 0.3373], ["La", "2e", 0.5731, 0.25, 0.8404], ["Br", "2e", 0.1518, 0.25, 0.5685], ["Br", "2e", 0.3073, 0.25, 0.0104], ["Br", "2e", 0.6526, 0.25, 0.6194], ["Br", "2e", 0.6747, 0.25, 0.2308], ["Br", "2e", 0.9573, 0.25, 0.825]], "relaxed_in": "r²SCAN+rVV10", "starting_structure": "a measured one from the Crystallography Open Database"}, "ground_state": {"method": "r²SCAN+rVV10", "program": "dft", "energy_above_hull_meV_per_atom": 0, "magnetic_order": "antiferromagnetic", "kind_of_order_is_decided_in_this_method": false}, "notes_on_the_results": {"notes": ["The direction of the lowest principal value lies 32° from the normal to b and c.", "The conductivity would be 14% higher without four-phonon scattering, and 1% lower in the relaxation-time approximation.", "Our own correction for the longest sound waves, which phono3py's mesh samples poorly, gives 11% of the conductivity.", "The grains' walls are taken to scatter every phonon. The conductivity in grains includes 0.16 W/(m K) of tunnelling, which was calculated again with the walls' scattering added to the modes' widths. The values by axis within one grain include tunnelling.", "Tunnelling isn't calculated again for the mean values without four-phonon scattering and with one isotope of each element, but is held at 0.16 W/(m K).", "By the fitted force constants, the lowest optical mode at Γ is 32 cm⁻¹, moving the atoms mostly along a, with 53% of its kinetic energy on Br (17% on Br3 and 17% on Br4) and 47% on La (29% on La1 and 18% on La2); and the lowest mode of the waves that double the cell, at q = (0, 0, 1/2), is 20 cm⁻¹, moving the atoms mostly along a, with 58% of its kinetic energy on Br (16% on Br2 and 15% on Br5) and 42% on La (27% on La2 and 15% on La1). Under 40 cm⁻¹ the fit can be off by tens of cm⁻¹, and can hide a weak instability. A mode can be low because its atoms are heavy, so these shares needn't show which atom is held most loosely.", "At 600 K its phonons are strongly damped. Heat then also shifts their frequencies, which is left out, and can change the value by a third or more.", "A separate calculation of its harmonic spectrum, by frozen waves, found no imaginary mode at its own wavevectors.", "The remaining notes are on the crystal's structure and ground state.", "The magnetic order is undecided, since the lowest states are too close to rank with confidence.", "The gap depends on the order: in r²SCAN+rVV10 and on the same k-points, another state, with a net moment of 1.0 μB per formula unit, has a gap that is 0.21 eV narrower.", "Where a spin is spread over several atoms, as here, the gap in r²SCAN+rVV10 was typically about half of HSE06's in our tests."]}, "run_times": {"this_property": ["Drawing of randomly displaced supercells: 2 s on 4 vCPUs (AMD EPYC).", "r²SCAN+rVV10 single point, 54 runs (spin-polarised): from 22 s (112 atoms, 1 k-point) to 4.7 min (140 atoms, 2×2×2 k-mesh) on 16 vCPUs, summing to 53 min.", "PBEsol single point, 3 runs (28 atoms, spin-polarised): from 11 s (18 k-points) to 33 s (96 k-points) on 16 vCPUs (AMD EPYC), summing to 62 s.", "PBEsol relaxation (28 atoms, 32 k-points, spin-polarised, 5 steps): 27 s on 16 vCPUs (AMD EPYC).", "PBEsol single point with band energies, 2 runs (28 atoms, 48 k-points, spin-polarised): 39 s (bands at 20 k-points) and 68 s (bands at 64 k-points) on 16 vCPUs (AMD EPYC).", "PBEsol DFPT permittivity and Born charges with their ground state (28 atoms, 48 k-points, 192-point k-mesh for the field's response in a reduced basis, spin-polarised): 11 min on 32 vCPUs (AMD EPYC).", "phono3py and FourPhonon, phonon Boltzmann transport with three-phonon scattering and randomly sampled four-phonon processes, after a fit of force constants to given forces (14 atoms, 525 three-phonon q-points): 5.8 min on 16 vCPUs (AMD EPYC).", "Together these used 23 vCPU-hours."]}}